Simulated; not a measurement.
{"formula": "Zr2Mo3Si4", "space_group": "Pnma", "property": "relaxed structure and formation energy", "method": {"name": "r²SCAN", "program": "dft", "known_error": "On alloys and other crystals with few anions or none in our tests, it missed measured formation enthalpies by 0.05 eV per atom and volumes by 1.5% on average. Its competing phases and elements may have used any of our builds. Put on one zero, their energies agreed within 0.13 meV per atom in nine of ten, but about one magnetic run in fifty ended in another state."}, "notes": ["A learned potential took the relaxation's first steps, and DFT finished it. No distortion of lower symmetry was looked for, except any that an order of spins or orbitals brings, so the crystal may be unstable against one.", "The hull is built from a list of measured and predicted phases of these elements, in the same method. Most of those were relaxed by a learned potential and then loosely by DFT, which in a few left the potential's cell as it was.", "In our tests the cohesive energies of 22 transition metals missed by 0.4 eV per atom on average, and a compound carries its elements' errors in proportion.", "The states at the Fermi level are averaged over about 0.1 eV.", "A label such as Mo1 counts that element's sites, in the structure's order.", "The formation energy is relative to ω-Zr (lower in r²SCAN than its usual form), bcc Mo and diamond Si."], "caution": "Some of these results are doubtful; see the notes after them.", "values": {"formation_energy_eV_per_atom": -0.729, "energy_above_hull_meV_per_atom": 0, "cohesive_energy_eV_per_atom": 5.94, "band_gap_eV": 0.0, "states_at_fermi_level_per_eV_per_atom": 0.51, "unenhanced_sommerfeld_coefficient_mJ_per_K2_per_mol_of_atoms": 1.21, "density_g_per_cm3": 6.89, "volume_Å3_per_atom": 15.6, "magnetic_order": "none", "dimensions_of_bonding": 3, "is_polar": false, "nearest_neighbours_Å": {"Si–Si": 2.47, "Mo–Si": 2.48, "Zr–Si": 2.73}, "neighbours": {"Zr": "7 Si at 2.73 to 2.92 Å, 7 Mo at 3.10 to 3.61 Å and 3 Zr (1 at 3.31 and 2 at 3.47 Å)", "Mo1": "6 Si at 2.54 to 2.75 Å, 4 Mo (2 at 2.98 and 2 at 3.03 Å) and 4 Zr (2 at 3.10 and 2 at 3.16 Å)", "Mo2": "6 Si at 2.48 to 2.59 Å, 5 Mo at 2.98 to 3.49 Å and 5 Zr at 3.15 to 3.61 Å", "Si1": "1 Si at 2.47 Å, 6 Mo at 2.52 to 2.75 Å and 2 Zr at 2.80 Å", "Si2": "1 Si at 2.47 Å, 4 Mo (1 at 2.54, 1 at 2.57 and 2 at 2.59 Å) and 4 Zr (2 at 2.73 and 2 at 2.77 Å)", "Si3": "4 Mo at 2.48 to 2.63 Å, 1 Si at 2.49 Å and 4 Zr at 2.73 to 2.92 Å"}, "lowest_mixture_of_other_formulas": [{"formula": "ZrMoSi", "space_group": "Pnma", "share_of_atoms": 0.667, "formation_energy_eV_per_atom": -0.762, "structure_is_from": "the Materials Project"}, {"formula": "MoSi2", "space_group": "I4/mmm", "share_of_atoms": 0.333, "formation_energy_eV_per_atom": -0.471, "structure_is_from": "the Materials Project"}], "energy_above_that_mixture_meV_per_atom": -64}, "structure": {"cell": {"a": 6.598, "b": 12.602, "c": 6.756}, "sites": [["Zr", "8d", 0.0042, 0.0943, 0.1701], ["Mo", "4c", 0.1666, 0.25, 0.4883], ["Mo", "8d", 0.1685, 0.6235, 0.3345], ["Si", "4c", 0.0339, 0.25, 0.8749], ["Si", "4c", 0.2984, 0.25, 0.1344], ["Si", "8d", 0.165, 0.0429, 0.5415]], "relaxed_in": "r²SCAN", "before_relaxation": {"source": "a guess, made by putting other elements into another crystal's structure, and relaxing or resizing it with learned potentials", "space_group": "Pnma", "cell": {"a": 6.567, "b": 12.664, "c": 6.769}, "sites": [["Zr", "8d", 0.0061, 0.0948, 0.1678], ["Mo", "4c", 0.1722, 0.25, 0.4844], ["Mo", "8d", 0.1706, 0.6223, 0.3351], ["Si", "4c", 0.0336, 0.25, 0.8697], ["Si", "4c", 0.3036, 0.25, 0.131], ["Si", "8d", 0.165, 0.0437, 0.5406]]}}, "notes_on_the_results": {"notes": ["Learned potentials relaxed some other structures of this formula and put them higher, and DFT didn't calculate them, so one may still be lower. The nearest is in space group P2_1/c, and is estimated to lie about 10 meV per atom higher.", "The relaxed crystal is itself among the listed phases, one built by analogy with a form of Lu₂Mo₃Si₄.", "No lower state came from starting with parallel or opposed spins."]}, "run_times": {"relaxation_and_ground_state": ["The learned potential PET-MAD, first guess at the structure, which DFT may not use (36 atoms): 12 s on 4 vCPUs (AMD EPYC).", "r²SCAN single point (36 atoms, 18 k-points, spin-polarised): 51 s on 4 vCPUs (Intel Xeon).", "r²SCAN single point, 13 runs: from 19 s (36 atoms, 64 k-points, light settings) to 64 s (72 atoms, 32 k-points, spin-polarised, light settings) on 16 vCPUs (Intel Xeon), summing to 9.3 min.", "r²SCAN relaxation (36 atoms, 64 k-points, 7 steps): 48 s on 16 vCPUs (Intel Xeon).", "r²SCAN single point with band energies (36 atoms, 90 k-points, bands at 107 k-points): 40 s on 16 vCPUs (AMD EPYC).", "Together these used 2.9 vCPU-hours."]}}